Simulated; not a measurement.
{"formula": "Sr6CrRu2O12", "space_group": "C2/m", "property": "magnetic ground state among collinear orders", "method": {"name": "r²SCAN+U (U = 1 eV on Cr)", "program": "dft", "known_error": "On oxides and halides with a U in our tests, it told rightly whether a magnet has a net moment or is an antiferromagnet in 158 of 184, missed measured ordered moments by 0.3 μB on average, and gave an order to 10 of 11 that really have none. Its competing phases and elements may have used one too. Put on one zero, their energies agreed within 0.13 meV per atom in nine of ten, but about one magnetic run in fifty ended in another state."}, "notes": ["The moments are spins alone, and a site's is that within a sphere whose radius is about 0.4 of its atom's shortest bond. That holds only a third to three quarters of a 4d or 5d ion's spin.", "A label such as O1 counts that element's sites, in the structure's order."], "caution": "Some of these results are doubtful; see the notes after them.", "structure": {"cell": {"a": 16.472, "b": 5.49, "c": 6.868, "beta": 113.56}, "sites": [["Sr", "4i", 0.1152, 0, 0.7077], ["Sr", "4i", 0.2115, 0, 0.289], ["Sr", "4i", 0.4517, 0, 0.7117], ["Cr", "2a", 0, 0, 0], ["Ru", "4i", 0.3346, 0, 1.0004], ["O", "4e", 0.25, 0.25, 0], ["O", "4i", 0.0541, 0, 0.3218], ["O", "4i", 0.2804, 0, 0.6809], ["O", "4i", 0.3862, 0, 0.3186], ["O", "8j", 0.083, 0.2502, -0.0002]], "relaxed_in": "r²SCAN+U (U = 1 eV on Cr)", "starting_structure": "a guess, made by putting other elements into another crystal's structure, and relaxing or resizing it with learned potentials"}, "values": {"magnetic_order": "ferrimagnetic", "kind_of_order_is_decided_in_this_method": false, "net_moment_μB_per_formula_unit": 2.0, "magnetisation_T": 0.082, "site_moments_μB": {"Cr": -2.25, "Ru": 1.26, "O1": 0.2, "O3": 0.08, "O4": 0.09, "O5": 0.1}, "spin_polarisation_at_fermi_level_percent": -100, "whole_band_gap_of_the_insulating_spin_eV": 1.63, "list_of_orders": [{"order": "the ground state's order (spins opposed in all of the Cr–Ru pairs at 3.91 Å, none of the Ru–Ru pairs at 3.92 Å, all of the Cr–Ru pairs at 5.54 Å and none of the Cr–Cr pairs at 6.83 Å)", "energy_meV_per_magnetic_atom": -71}, {"order": "spins opposed in all of the Cr–Ru pairs at 3.91 Å, none of the Ru–Ru pairs at 3.92 Å, all of the Cr–Ru pairs at 5.54 Å and all of the Cr–Cr pairs at 6.83 Å", "energy_meV_per_magnetic_atom": -69}, {"order": "spins opposed in half of the Cr–Ru pairs at 3.91 Å, half of the Ru–Ru pairs at 3.92 Å, none of the Cr–Ru pairs at 5.54 Å and all of the Cr–Cr pairs at 6.83 Å", "energy_meV_per_magnetic_atom": -29}, {"order": "spins opposed in all of the Cr–Ru pairs at 3.91 Å, all of the Ru–Ru pairs at 3.92 Å, none of the Cr–Ru pairs at 5.54 Å and none of the Cr–Cr pairs at 6.83 Å", "energy_meV_per_magnetic_atom": -23}, {"order": "parallel spins", "energy_meV_per_magnetic_atom": 0}]}, "ground_state": {"method": "r²SCAN+U", "program": "dft", "energy_above_hull_meV_per_atom": 6}, "notes_on_the_results": {"notes": ["By their coarse meshes of k-points, the list's energies can be several meV off.", "The polarisation is averaged over about 0.1 eV, and is negative since it favours the minority spin.", "The magnetic order is undecided, since the lowest states are too close to rank with confidence. One of them has opposed spins and no net moment, and the values are for another. Spins are opposed in all of the Cr–Ru pairs at 3.87 Å and in none of the Ru–Ru pairs at 3.91 Å. The pairs that O bridges at over 140° are Cr–O–Ru at 3.87 Å (180°), all opposed; and Ru–O–Ru at 3.91 Å (180°), all parallel.", "This is the lowest state found from 14 collinear starts. The list's distances and energies, per Cr or Ru atom, are from rougher runs with fewer k-points, on the structure relaxed from parallel spins. With the two compared states relaxed and with the full k-points, this state lies 85 meV per Cr or Ru atom below parallel spins. The list leaves out further states, from −29 up.", "The electrons with a U may settle in several states, and this is the lowest that a search found in this cell.", "It is a half-metal, with its gap in the majority spin.", "The crystal comes out as a metal with its U, which suits insulators: a U favours moments, and an order of charges or orbitals that would open a gap can be missed.", "The ground state leaves out spin–orbit coupling, which is strong on Ru, and can change or remove the moments, and with them the order and any gap."]}}